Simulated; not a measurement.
{"formula": "La5PtIn2", "space_group": "Pbam", "property": "orbital make-up of the electronic states", "method": {"name": "r²SCAN, with Löwdin's projections of the states", "program": "our DFT code", "known_error": "In our tests on 61 crystals, our DFT code and VASP agreed within 0.05 eV on a centre and 1 point on a share nine times in ten, but another choice of orbitals often changes a share by 10 to 60% of itself, and typically moves a centre by 0.1 eV, or by 0.3 for an early metal's d and 0.7 for a metal's p."}, "notes": ["Our DFT code projects the states on free atoms' orbitals, made orthogonal by Löwdin's method, and our own script averages over energy, so counts and shares are approximate.", "A shell's centre is the mean energy of the middle 80% of its filled states, over all its element's atoms, and its marks are the means around their 10% and 90% points. Its count includes its share of the bonds, so a formally empty shell has one too.", "Energies are from the Fermi level, and states are counted down to −12 eV, or −17 for La 5d, In 5s and In 5p. A shell may have gaps between its marks, so its centre is a mean and needn't be a level. Weight in a distant band can pull a mark far out, and the centre too.", "Densities of states are of both spins, and are converged to about 5%, except beside narrow peaks and in dips. Those at the Fermi level are averaged over about 0.1 eV, so beside a steep edge they take in its tail.", "The rest of the states lies in shells that aren't named, such as most elements' outer s, or in no orbital, as between the atoms. Most metals' empty p shells aren't projected on, so their neighbours' counts and shares take in part of that weight.", "The d shell of La is wide enough to take in part of the neighbours' states, so its weight in the filled states and at the Fermi level can be too high.", "The f shell of La is empty in the free atom, so its count is mixed in from other states, and its weight in the filled states and at the Fermi level depends much on the projection.", "These states are calculated without spin–orbit coupling, which would split In 5p and Pt 5d."], "structure": {"cell": {"a": 8.066, "b": 12.935, "c": 4.994}, "sites": [["La", "2a", 0, 0, 0], ["La", "4g", 0.1333, 0.2953, 0], ["La", "4h", 0.1845, 0.5735, 0.5], ["Pt", "2c", 0, 0.5, 0], ["In", "4h", 0.0834, 0.8338, 0.5]], "relaxed_in": "r²SCAN", "starting_structure": "a calculated one from the Alexandria database"}, "values": {"filled_shells": {"La 5d": {"electrons_per_atom": 2.1, "centre_eV": -1.51, "lower_mark_eV": -4.5, "upper_mark_eV": -0.2}, "La 4f": {"electrons_per_atom": 0.1, "centre_eV": -1.36, "lower_mark_eV": -4.1, "upper_mark_eV": -0.1}, "Pt 5d": {"electrons_per_atom": 8.8, "centre_eV": -3.8, "lower_mark_eV": -4.1, "upper_mark_eV": -3.5}, "In 5s": {"electrons_per_atom": 1.2, "centre_eV": -5.17, "lower_mark_eV": -5.6, "upper_mark_eV": -4.2}, "In 5p": {"electrons_per_atom": 2.2, "centre_eV": -1.05, "lower_mark_eV": -2.0, "upper_mark_eV": -0.3}}, "states_at_the_fermi_level_per_eV_per_atom": 1.03, "mean_states_per_eV_per_atom_in_ranges_from_the_fermi_level": {"−1.5 to 0 eV": 0.94, "−0.3 to 0 eV": 1.0, "0 to 0.3 eV": 1.08, "0 to 1.5 eV": 1.24}, "shares_at_the_fermi_level_percent": {"La 5d": 64, "In 5p": 18, "La 4f": 7, "Pt 5d": 2, "In 5s": 1, "the rest": 9}, "states_at_the_fermi_level_per_eV_per_atom_of_its_element": {"La 5d": 1.06, "La 4f": 0.11, "Pt 5d": 0.15, "In 5s": 0.025, "In 5p": 0.75}}, "ground_state": {"method": "r²SCAN", "program": "our DFT code", "energy_above_hull_meV_per_atom": 23, "magnetic_order": "none"}, "notes_on_the_results": {"notes": ["Within 1.5 eV of the Fermi level the density of states, per eV and atom and averaged over about 0.1 eV, is highest (1.75) at the upper end of that range. Within 1.5 eV of the Fermi level it is lowest (0.48) at the lower end of that range."]}, "run_times": {"this_property": ["Our DFT code, r²SCAN single point with density of states (16 atoms, 105 k-points, 520-point k-mesh for the density of states): 71 s on 16 vCPUs (AMD EPYC)."]}}